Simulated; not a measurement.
{"formula": "LaGa2Al2", "space_group": "P4/nmm", "property": "electric field gradients and quadrupole couplings", "method": {"name": "r²SCAN", "program": "dft", "known_error": "In our tests on 74 crystals, 83 quadrupole couplings of various elements lay typically 10% from the measured ones, and within 25% four times in five, though small ones can be far off."}, "notes": ["The gradients are for atoms at rest. Vzz is the tensor's principal value of largest size. A coupling is the size of eQVzz/h, for the isotope's tabulated quadrupole moment Q (Stone, IAEA, INDC(NDS)-0833, 2021). A site's number counts its element's sites in the structure's order."], "caution": "Some of these results are doubtful; see the notes after them.", "values": {"sites": {"La": {"Vzz_1e21_V_per_m2": 2.62, "asymmetry": 0.0, "isotope": "139La", "quadrupole_coupling_size_MHz": 13.1, "highest_NQR_line_MHz": 2.8}, "Ga1": {"Vzz_1e21_V_per_m2": -6.52, "asymmetry": 0.0, "isotope": "69Ga", "quadrupole_coupling_size_MHz": 27.0, "highest_NQR_line_MHz": 13.5}, "Ga2": {"Vzz_1e21_V_per_m2": 0.34, "asymmetry": 0.0, "isotope": "69Ga", "quadrupole_coupling_size_MHz": 1.42, "highest_NQR_line_MHz": 0.712}, "Al1": {"Vzz_1e21_V_per_m2": -1.64, "asymmetry": 0.0, "Vzz_axis": "along c", "isotope": "27Al", "quadrupole_coupling_size_MHz": 5.8, "highest_NQR_line_MHz": 1.74}, "Al2": {"Vzz_1e21_V_per_m2": -0.04}}}, "structure": {"origin_choice": 2, "cell": {"a": 4.418, "c": 10.545}, "sites": [["La", "2c", 0.25, 0.25, 0.2444], ["Ga", "2a", 0.75, 0.25, 0], ["Ga", "2c", 0.25, 0.25, 0.6333], ["Al", "2b", 0.75, 0.25, 0.5], ["Al", "2c", 0.25, 0.25, 0.8724]], "relaxed_in": "r²SCAN", "starting_structure": "a calculated one from the Alexandria database"}, "ground_state": {"method": "r²SCAN", "program": "dft", "energy_above_hull_meV_per_atom": 45, "magnetic_order": "none"}, "notes_on_the_results": {"notes": ["At Al2, a coarser mesh of k-points changes the gradient by 18%.", "By Löwdin's projections, Al1's p orbital along the axis of Vzz holds 0.74 electrons, and the two across it 0.62 each on average; Al2's p orbital along the axis of Vzz holds 0.70 electrons, and the two across it 0.71 each on average. These counts move charge from anions to cations, so they compare only between sites with like neighbours, and to about 0.03 electron. In our tests an imbalance of under 0.2 electron followed the gradient poorly.", "At La, Ga1 and Ga2, a coarser mesh of k-points may change the gradient by up to a quarter, or by 0.04 × 10²¹ V/m² where it is small.", "At Al2 the asymmetry comes out as 0.00, with Vzz along c (towards a neighbouring Ga), and 27Al's coupling and highest NQR line as 0.138 and 0.041 MHz. Only Vzz is given as a value, and it shows only that the gradient is near zero, since in a metal so small a one may be mostly the k-mesh's noise.", "The remaining notes are on the crystal's structure and ground state.", "The crystal lies 45 meV per atom above another structure of this formula, one from the Materials Project in space group I4/mmm."]}, "run_times": {"this_property": ["r²SCAN single point with electric field gradients, 2 runs (10 atoms): 16 s (968 k-points) and 20 s (1,960 k-points) on 16 vCPUs (Intel Xeon).", "r²SCAN single point (10 atoms, 432 k-points): 35 s on 4 vCPUs (Intel Xeon).", "Together these used 12 vCPU-minutes."]}}